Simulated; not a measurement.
{"formula": "SrRuGa6", "space_group": "P4/mmm", "property": "optical response and colour of a metal", "method": {"name": "r²SCAN", "program": "dft", "known_error": "In our tests on 21 metals, its reflectance near 633 nm missed the measured one by 4 percentage points in the median, but by 19 to 28 in copper, TiN and AuAl₂, and in an earlier test by 38 in VN."}, "notes": ["The spectrum is that of independent particles, without local fields or spin–orbit coupling. The free electrons' damping isn't calculated, but taken as 0.1 eV. The transitions between bands are smeared by 0.1 eV, and their lifetimes, which would smooth peaks and dips, are left out.", "A reflectance is a flat surface's at normal incidence, and the colour is that of its mirror reflection in daylight. They and ε are means over polarisations. The film is free-standing and has that mean ε, and the sunlight is AM1.5G. The sphere is far smaller than the wavelength, and a value for a range is a mean over photon energy. The dip is the lowest clear local minimum from 390 to 750 nm, and its place is only rough.", "The lowest plasmon is taken as the first energy at which ε₁ rises through zero with an ε₂ under 2, or under 5 if that zero is sharp. The strongest peak of energy loss can lie far higher. Over 8 eV ε₁ often grazes zero, so the plasmon can be many eV wide, and another zero could have counted. Its energy hasn't been tested against measurement."], "values": {"unscreened_plasma_energy_of_free_electrons_eV": 4.89, "least_unscreened_plasma_energy_over_polarisations_eV": 4.36, "polarisation_of_plasmon_and_onset": "across c", "lowest_plasmon_eV": 13.84, "interband_onset_eV": null, "reflectance_percent": {"450 nm": 49, "550 nm": 51, "633 nm": 62, "650 nm": 65}, "permittivity_at_633_nm": {"ε1": -8.4, "ε2": 15}, "dip_in_reflectance": {"wavelength_nm": 410, "reflectance_percent": 48}, "interband_ε2": {"0.5 eV": 74, "0.75 eV": 56, "1 eV": 41, "1.25 eV": 27, "1.5 eV": 24, "2 eV": 14, "3 eV": 14, "5 eV": 8.1}, "plasmonic_quality_−ε1/ε2_at_633_nm": 0.55, "colour_CIELAB": {"L*": 78, "a*": 4, "b*": 4, "C*": 6}, "sunlight_absorbed_by_an_opaque_piece_percent": 36, "daylight_through_a_10_nm_film_percent": 30, "width_of_hyperbolic_range_eV": 0.0, "absorption_of_a_small_sphere_in_water_um2_per_um3": {"400 to 700 nm": 18, "700 to 1350 nm": 4.6}, "mean_interband_ε2_from_800_to_2500_nm": 43}, "structure": {"cell": {"a": 4.302, "c": 8.313}, "sites": [["Sr", "1a", 0, 0, 0], ["Ru", "1b", 0, 0, 0.5], ["Ga", "2h", 0.5, 0.5, 0.1483], ["Ga", "4i", 0, 0.5, 0.3366]], "relaxed_in": "r²SCAN", "starting_structure": "a calculated one from the Alexandria database"}, "ground_state": {"method": "r²SCAN", "program": "dft", "energy_above_hull_meV_per_atom": 116, "magnetic_order": "none"}, "notes_on_the_results": {"notes": ["The free electrons' plasma energy is 4.89 eV (5.1 across c and 4.4 along c). The plasmon is given for light polarised across c, where the crystal conducts best. With the transitions between bands, the lowest plasmon lies at 13.84 eV, where that polarisation's ε₁ rises through zero and ε₂, with the free electrons' part, is 0.39.", "Up to 8 eV, the mean ε₂ of the transitions between bands has a local peak of 16 at 3.3 eV. For light polarised across c, the ε₂ of the transitions between bands is already over 1 at 0.3 eV, the lowest energy that is looked at, so no onset is given. A clear window, in which it stays under 1 just above the plasmon, is looked for only where the plasmon lies under 5 eV.", "At 633 nm, depending on the polarisation, it reflects 64% across c and 59% along c, a contrast of 5 points.", "The absorption of a small sphere of it in water has no strong, clear peak between 0.5 and 5 eV, but rises to 67 μm² per μm³ by 5 eV. The sphere's plasmon needs ε₁ near −3.5 and a small ε₂.", "From 2.25 eV to 3.19 eV, ε₁ is negative for one polarisation and positive for another. But to count as hyperbolic it has to be larger in size than ε₂ in both, and no such range is 0.05 eV wide. Within that stretch it comes nearest at 2.63 eV, where ε is −3.9 + 14i across c and 3.4 + 11i along c."]}, "run_times": {"this_property": ["r²SCAN single point with independent-particle optics (8 atoms, 384 k-points, 192-point k-mesh for the optics, 109 bands, k·p interpolation between the k-points): 39 s on 4 vCPUs (AMD EPYC)."]}}